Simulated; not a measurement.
{"formula": "PrNi", "space_group": "Cmcm", "property": "relaxed structure and ground state", "method": {"name": "revPBE+D3", "program": "our DFT code", "in_general": "The crystal is relaxed with density functional theory in our DFT code, a plane-wave PAW code, using revPBE+D3, with spin. That is revPBE, a GGA functional, with the D3(BJ) correction for dispersion forces. DFT starts from a learned potential's guess (PET-MAD or PET-OMat) where that lies near the starting structure, and from the starting structure too where the guess goes far. A few collinear magnetic orders are tried wherever a moment survives, and the relaxation keeps the starting symmetry unless such an order lowers it. All this is at 0 K, for perfectly ordered crystals, without zero-point energy, spin–orbit coupling or a Hubbard U.", "caveats": ["Holding 4f in the core can leave false steps in formation energy against La and Lu, which keep it in the valence. We haven't measured them in revPBE+D3. A frozen 4f shell overstates the lanthanides' contraction. In our r²SCAN tests against measured cells, insulators' volumes were typically 2% too large with Pr or Nd and 1 to 2% too small with Dy to Tm, against 0.5% too large with Y, La or Lu.", "Our PAW files hold the 4f electrons of Pr in the core, as those of a trivalent ion, so its 4f moments and levels are left out unless a method treats that shell by name."]}, "notes": ["Pr is calculated as trivalent, with its 4f electrons held in the core, so their moment and levels are left out. Its PAW file is pslibrary's, regenerated by Quantum ESPRESSO 7.5's atomic code with an added f projector that was set by agreement with VASP.", "Holding 4f in the core can leave false steps in formation energy against La and Lu, which keep it in the valence. We haven't measured them in revPBE+D3. A frozen 4f shell overstates the lanthanides' contraction. In our r²SCAN tests against measured cells, insulators' volumes were typically 2% too large with Pr or Nd and 1 to 2% too small with Dy to Tm, against 0.5% too large with Y, La or Lu."], "values": {"volume_Å3_per_atom": 21.37, "density_g_per_cm3": 7.75, "formation_energy_eV_per_atom": -0.226, "band_gap_eV": 0.0, "magnetic_order_without_4f_moments": "none"}, "structure": {"cell": {"a": 3.791, "b": 10.464, "c": 4.311}, "sites": [["Pr", "4c", 0, 0.1395, 0.25], ["Ni", "4c", 0, 0.4264, 0.25]], "relaxed_in": "revPBE+D3", "starting_structure": "a measured one from the Crystallography Open Database", "before_relaxation": {"space_group": "Cmcm", "cell": {"a": 3.831, "b": 10.543, "c": 4.369}, "sites": [["Pr", "4c", 0, 0.1382, 0.25], ["Ni", "4c", 0, 0.4276, 0.25]]}}, "measured": ["Measured at an unlisted temperature: a = 3.831 Å, b = 10.543 Å and c = 4.369 Å (Physical Review B 68, 134452, 2003; COD 1534001). The relaxed volume is 3.1% smaller. In the measured cell, the relaxed fractional coordinates put every atom within 0.02 Å of its measured place."], "notes_on_the_results": {"notes": ["Relaxed PrNi: space group Cmcm, 4 atoms in the primitive cell, 21.37 Å³ per atom, 7.75 g/cm³", "Neighbours: Pr has 7 Ni (2 at 2.93, 4 at 2.95 and 1 at 3.00 Å) and 8 Pr (2 at 3.63, 4 at 3.69 and 2 at 3.79 Å). Ni has 2 Ni at 2.65 Å (109° apart) and 7 Pr (2 at 2.93, 4 at 2.95 and 1 at 3.00 Å).", "Formation energy: −0.226 eV per atom, from double hcp Pr (space group P6_3/mmc) and ferromagnetic fcc Ni (space group Fm-3m).", "Magnetism: no moments. No lower state came from starting with parallel or opposed spins. Pr's 4f moment is left out, since its 4f electrons are held in the core.", "Band gap (revPBE+D3): none, so it is a metal. The density of states at the Fermi level, averaged over about 0.1 eV, is 0.78 per eV per atom."]}, "run_times": {"this_calculation": ["Our DFT code, revPBE+D3 single point, 16 runs: from 2 s (4 atoms, 384 k-points, light settings) to 16 s (4 atoms, 420 k-points, spin-polarised, light settings) on 4 vCPUs (AMD EPYC), summing to 2.4 min.", "Our DFT code, revPBE+D3 relaxation (4 atoms, 480 k-points, 9 steps): 24 s on 4 vCPUs (AMD EPYC).", "Our DFT code, revPBE+D3 relaxation (4 atoms, 2,700 k-points, 7 steps): 34 s on 16 vCPUs (Intel Xeon).", "Our DFT code, revPBE+D3 single point with band energies (4 atoms, 540 k-points, bands at 418 k-points): 9 s on 4 vCPUs (AMD EPYC).", "s-dftd3, D3 dispersion energies at several volumes (4 atoms): 1 s on 4 vCPUs (AMD EPYC).", "Together these used 21 vCPU-minutes."]}}